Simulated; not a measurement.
{"formula": "Rb3Tl2I5", "space_group": "C2/m", "property": "refractive index and optical absorption", "method": {"name": "r²SCAN+rVV10 by independent particles, moved to HSE06's gap, without excitons, local fields, phonons or spin–orbit coupling", "program": "dft", "known_error": "In our tests on 54 crystals with direct gaps over 1.2 eV, it missed the refractive index measured below the gap by 3% on average, while Abbe numbers were about a quarter too high, and absorption near the edge was often only half the measured."}, "notes": ["If p, d or f levels of Tl and I form a band edge, spin–orbit coupling mixes them, which can shrink the spread between polarisations.", "The onsets share the error of HSE06's gap. In our tests on ten halides of Tl or Pb, HSE06 without spin–orbit coupling missed the measured gap by 0.3 eV on average, either way.", "In our tests on five halides of Tl or Pb, HSE06's gap with the coupling was 0.4 to 1.0 eV narrower than the measured one.", "Coordinates of k are in the reciprocal axes of the conventional cell.", "The remaining notes are on the crystal's structure and ground state.", "Without spin–orbit coupling, the gap in r²SCAN+rVV10 of a halide of Tl or Pb is typically about 10% too narrow.", "With spin–orbit coupling a gap in r²SCAN+rVV10 is usually too narrow, so it needn't be nearer the real one than the gap without."], "caution": "Some of these results are doubtful; see the notes after them.", "structure": {"cell": {"a": 16.777, "b": 5.072, "c": 12.377, "beta": 119.38}, "sites": [["Rb", "2a", 0, 0, 0], ["Rb", "4i", 0.2038, 0, 0.7958], ["Tl", "4i", 0.4021, 0, 0.5961], ["I", "2c", 0, 0, 0.5], ["I", "4i", 0.1962, 0, 0.3111], ["I", "4i", 0.402, 0, 0.1075]], "relaxed_in": "r²SCAN+rVV10", "starting_structure": "a calculated one from the Alexandria database"}, "values": {"refractive_index_at_long_wavelengths": 1.94, "electronic_permittivity": 3.78, "refractive_index_at_589_nm": 2.02, "refractive_index_at_589_nm_by_polarisation": {"nearly perpendicular to the ab plane": 2.0, "at 4° from a": 2.03, "along b": 2.04}, "birefringence_at_long_wavelengths": 0.027, "birefringence_at_589_nm": 0.038, "abbe_number": 16, "onset_of_direct_absorption_at_1_per_μm_eV": 3.83, "onset_above_band_gap_eV": 0.02, "onset_of_direct_absorption_at_10_per_μm_eV": 4.3, "direct_absorption_at_589_nm_per_μm": 0, "efficiency_of_an_ideal_solar_cell_0.5_μm_thick_by_direct_absorption_percent": 0.2}, "ground_state": {"method": "r²SCAN+rVV10", "program": "dft", "energy_above_hull_meV_per_atom": 13, "magnetic_order": "none"}, "notes_on_the_results": {"notes": ["Every transition is moved up by 0.40 eV, which makes the least direct gap 3.83 eV, as in HSE06. The band gap in HSE06 is 3.81 eV, and without phonons nothing is absorbed between the two.", "The transition across r²SCAN+rVV10's least direct gap, at the zone-boundary point k = (1, 0, 0), is allowed: its Kane energy 2|p|²/m is 1.12 eV, as a mean over polarisations.", "Some polarisation reaches 1 per μm at 3.83 eV, and at 4.34 eV all of them do, a spread of 0.52 eV. The first polarisation lies at 28° from a and the last at 50° from a, 78° apart.", "Up to 11 eV, the mean ε₂, smoothed by 0.1 eV, has peaks of 7.4 at 5.2 eV and 3.6 at 8.8 eV.", "Spin–orbit coupling, which is left out, narrows the least direct gap by 0.45 eV, and may move the onsets by as much."]}, "run_times": {"this_property": ["HSE06 single point with band energies (10 atoms, 16 k-points, bands at 5 k-points): 22 s on 16 vCPUs (Intel Xeon).", "r²SCAN+rVV10 single point with independent-particle optics (10 atoms, 48 k-points, 12-point k-mesh for the optics, 145 bands, k·p interpolation between the k-points): 2.3 min on 4 vCPUs (Intel Xeon).", "r²SCAN+rVV10 single point with independent-particle optics (10 atoms, 48 k-points, 1 k-point for the optics, 29 empty bands): 68 s on 4 vCPUs (Intel Xeon).", "Together these used 20 vCPU-minutes."]}}